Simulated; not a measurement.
{"formula": "Cs2KRuO4", "space_group": "I-4", "property": "altermagnetism and spin splitting", "method": {"name": "r²SCAN", "program": "dft", "known_error": "Its classing of a given order agreed with a second analysis for all 137 antiferromagnets in our tests, so it is as sure as the calculated order and structure."}, "notes": ["In the calculated order, spins are opposed in half of the Ru–Ru pairs at 6.16 Å and in all at 6.78 Å. The real crystal's pattern can be another.", "The remaining notes are on the crystal's structure and ground state.", "r²SCAN can choose the wrong magnetic order, or give one to a crystal that really has none."], "caution": "The crystal's structure or ground state is in some doubt; see the notes after the results.", "values": {"is_altermagnet": false, "largest_spin_moment_within_a_sphere_μB": 0.47}, "structure": {"cell": {"a": 6.778, "c": 7.73}, "sites": [["Cs", "2a", 0, 0, 0], ["Cs", "2c", 0, 0.5, 0.25], ["K", "2b", 0, 0, 0.5], ["Ru", "2d", 0, 0.5, 0.75], ["O", "8g", 0.1498, 0.3098, 0.6469]], "relaxed_in": "r²SCAN", "starting_structure": "a calculated one from the Alexandria database"}, "ground_state": {"method": "r²SCAN", "program": "dft", "energy_above_hull_meV_per_atom": 37, "magnetic_order": "antiferromagnetic"}, "notes_on_the_results": {"notes": ["It isn't an altermagnet, since a translation takes one spin's atoms to the other's, which makes the two spins' bands the same at every k-point. None of the orders that were searched is one.", "The remaining notes are on the crystal's structure and ground state.", "Without a U, the gap in r²SCAN of a compound with moments on an open d shell can be several times too narrow.", "The ground state leaves out spin–orbit coupling, which is strong on Ru, and can change or remove the moments, and with them the order and any gap."]}}